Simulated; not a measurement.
{"formula": "LuNiPb", "space_group": "P-62m", "property": "Raman spectrum", "method": {"name": "harmonic modes at Γ, from force constants by perturbation theory in r²SCAN", "program": "The DFT code, with our own scripts for the modes and their symmetries", "known_error": "In our tests on 8 metals, half of 23 measured Raman lines were met within 2.1%, but three were 13 to 15% off."}, "notes": ["The lines' areas aren't calculated.", "The k-points can move a metal's low modes far: in our tests a denser mesh raised one by half in one metal, and made a large imaginary one real in another.", "The vibrations are calculated without spin–orbit coupling, which can shift them with such heavy atoms."], "caution": "Some of these results are doubtful; see the notes after them.", "values": {"lines_allowed_by_symmetry": 10, "strongest_line_cm-1": null, "strongest_line_percent_of_area": null, "strongest_line_efficiency_1e-9_per_cm_per_sr": null, "total_efficiency_1e-9_per_cm_per_sr": null, "lines": [{"frequency_cm-1": 74, "symmetry": "A1′", "kinetic_energy_and_motion": "Lu 63%, Pb 37%"}, {"frequency_cm-1": 78, "symmetry": "E″", "kinetic_energy_and_motion": "Pb 61%, Lu 39%"}, {"frequency_cm-1": 82, "symmetry": "E′", "kinetic_energy_and_motion": "Lu 78%, Pb 19%"}, {"frequency_cm-1": 96, "symmetry": "E″", "kinetic_energy_and_motion": "Lu 61%, Pb 39%"}, {"frequency_cm-1": 99, "symmetry": "E′", "kinetic_energy_and_motion": "Pb 79%"}, {"frequency_cm-1": 129, "symmetry": "E′", "kinetic_energy_and_motion": "Lu 73%, Pb 18%"}, {"frequency_cm-1": 143, "symmetry": "A1′", "kinetic_energy_and_motion": "Pb 63%, Lu 37%"}, {"frequency_cm-1": 150, "symmetry": "E′", "kinetic_energy_and_motion": "Ni 91%"}, {"frequency_cm-1": 160, "symmetry": "E′", "kinetic_energy_and_motion": "Ni 84%, Pb 15%"}, {"frequency_cm-1": 171, "symmetry": "E′", "kinetic_energy_and_motion": "Ni 87%"}], "optical_modes_by_where_symmetry_allows_them": {"Raman": "2A1′ + 2E″", "infrared": "3A2″", "Raman and infrared": "6E′", "neither Raman nor infrared": "A1″ + 2A2′"}}, "structure": {"cell": {"a": 7.447, "c": 3.705}, "sites": [["Lu", "3f", 0.3984, 0, 0], ["Ni", "1a", 0, 0, 0], ["Ni", "2d", "1/3", "2/3", 0.5], ["Pb", "3g", 0.7312, 0, 0.5]], "relaxed_in": "r²SCAN", "starting_structure": "a calculated one from the Materials Project"}, "ground_state": {"method": "r²SCAN", "program": "dft", "energy_above_hull_meV_per_atom": 5, "magnetic_order": "none"}, "notes_on_the_results": {"notes": ["In r²SCAN the crystal has no gap, so any laser would be in resonance.", "Its harmonic spectrum, by frozen waves, has a mode of 20i cm⁻¹ at A, so the crystal may distort at 0 K, and all of this is for the undistorted structure.", "The remaining notes are on the crystal's structure and ground state.", "The crystal lies 5 meV per atom above another structure of this formula, one from our own calculations in space group F-43m."]}, "run_times": {"this_property": ["r²SCAN DFPT Γ-point phonons with their ground state (9 atoms, 637 k-points): 54 min on 16 vCPUs (Intel Xeon)."]}}